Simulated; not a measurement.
{"formula": "BaBiO3", "space_group": "Pm-3m", "property": "vacancy", "of": {"defect": "Bi vacancy", "charge": 0}, "method": {"name": "r²SCAN supercell, relaxed in a fixed cell", "program": "dft", "known_error": "In 25 pure metals the vacancy's energy was 0.3 eV from the measured one on average and up to 1.1 eV off; no alloy or metallic compound was checked, and of magnetic compounds only two oxides, whose O vacancies were 0.3 and 0.9 eV too high."}, "notes": ["The values leave out spin–orbit coupling."], "caution": "The crystal's structure or ground state is in some doubt; see the notes after the results.", "structure": {"cell": {"a": 4.369}, "sites": [["Ba", "1a", 0, 0, 0], ["Bi", "1b", 0.5, 0.5, 0.5], ["O", "3c", 0, 0.5, 0.5]], "relaxed_in": "r²SCAN", "starting_structure": "a calculated one from the Materials Project"}, "values": {"formation_energy_with_its_atom_put_in_its_element_eV": null, "element_as": null, "change_of_net_moment_muB": null}, "ground_state": {"method": "r²SCAN", "program": "dft", "energy_above_hull_meV_per_atom": 27, "magnetic_order": "none"}, "notes_on_the_results": {"notes": ["Its energy isn't settled. The crystal itself has a lower form, into which the defect lets it relax. With the atom put back, the supercell of 50 atoms relaxes to 4 meV per atom under the crystal, or 0.21 eV in all. There O has moved furthest, by 0.48 Å, and to within 0.1 Å the space group is P-1. In a metal, so small a gain may come from the sampling of k-points. In a supercell of 50 atoms that repeats every 9.8 Å, the calculation gave 3.23 eV for the vacancy, against rhombohedral Bi (space group R-3m). The vacancy is set against the supercell relaxed without it, which lies 0.21 eV under the undistorted crystal. A lone vacancy's energy in this crystal may be very different, so nothing here counts as a value. A learned potential (PET-OMat) finds the crystal itself ready to distort, as DFT does, so DFT started from the undistorted crystal. Other minima weren't looked for, and one may be lower.", "The remaining notes are on the crystal's structure and ground state.", "The crystal lies 27 meV per atom above another structure of this formula, a measured one (COD 2100570) in space group C2/m.", "By the formula's charges, its Bi has a partly filled s shell, so in the real crystal those ions may split into two valences and open a gap. In our tests BaBiO₃, SrBiO₃ and BiO₂ were metals with one Bi site, but had gaps in lower forms with two."]}, "run_times": {"this_property": ["The learned potential PET-OMat, relaxations of a supercell with a vacancy (49 atoms, 1 defect position): 33 s on 16 vCPUs (AMD EPYC).", "r²SCAN relaxation in a fixed cell, 2 runs (3×3×3 k-mesh): 48 s (49 atoms, 7 steps) and 53 s (50 atoms, 9 steps) on 16 vCPUs (AMD EPYC).", "r²SCAN single point, 2 runs (5 atoms): 7 s (270 k-points) and 32 s (1,800 k-points) on 4 vCPUs (AMD EPYC).", "r²SCAN single point, 2 runs (180 k-points): 1.8 min (49 atoms) and 2.1 min (50 atoms) on 16 vCPUs (AMD EPYC).", "Together these used 1.7 vCPU-hours.", "Its runs, timed or not, include those on the perfect crystal, but not any shared ones behind its element's energy."]}}